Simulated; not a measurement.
{"material": "amorphous Ga₀.₈Al₀.₂O₁.₅ on 4H-SiC", "family": "amorphous insulators on GaN and silicon carbide", "design": {"channel": "4H-SiC", "host": "Ga", "guest": "Al", "share": 0.2, "nitrogen": 0}, "what": "one cell of amorphous Ga₀.₈Al₀.₂O₁.₅", "formula": "Al10Ga40O75", "method": "Quenched from the melt with the learned potential PET-MAD, which also gave the vibrations, and relaxed with its cell in r²SCAN (our DFT code). The gap with vibrations is from one snapshot, so its difference from the gap at rest is noisy. A gap is at Γ. It passes over one filled level for every 20 anions, and up to as many empty ones that are spread over fewer than ten atoms. The optical permittivity is from r²SCAN in VASP.", "check_against_measurements": {"summary": "Barriers for holes were compared with 18 photoemission values from three groups, mostly of simple oxides on GaN. A change of insulator within one group's values was 0.63 eV off, against 1.03 eV for predicting no change, but among the metal oxides alone it was hardly better than predicting no change. Barriers for electrons failed the same check (1.6 eV off, no better than no change), and oxynitrides, the interface's own dipole and the other properties are unchecked.", "properties": {"barrier for holes": {"bar": "missed, with an error in a change of 0.63 eV, where 0.5 was allowed and predicting no change gives 1.03", "least_change_taken_as_resolved": "0.65 eV"}}, "failed": {"barrier for electrons": "an error in a change of 1.63 eV, against a bar of 0.50 and 1.60 for predicting no change"}}, "known_limit": "Against 12 measured cases on GaN and SiC, ten of this method's conduction edges were within about 0.8 eV, as often high as low. MgO's was about 3 eV too low, and that of an oxide of Al and Ti 1.5 eV too high. So a change in the barrier for electrons between insulators was no better than predicting none.", "caveats": ["By our own rule, a cell is partly crystallised if its cations' strongest Bragg peak is over half a perfect crystal's. Glassy ones have 0.15 to 0.4 of it, and some lie between.", "The hybrid's gaps of these glasses can miss those of real films by about 2 eV either way. Silica's is 9.9 eV against a measured 8.9 (Afanas'ev and Stesmans, 2000), and MgO's barriers on GaN are 2.3 eV for holes and 0.1 for electrons, against a measured 1.2 and 2.8 (Supardan and colleagues, 2019)."], "quench_ps": 13.8, "partly_crystallised": false, "density_g_cm3": 4.467, "optical_permittivity_zz": 3.155, "gap_ev": {"r2scan": 2.724, "hse06": 3.884, "dielectric_dependent_pbe0": 5.303, "dielectric_dependent_pbe0_with_vibrations": 5.16}, "cations": {"Al": {"anions_around": 4.4, "median_bond_angstrom": 1.785}, "Ga": {"anions_around": 4.425, "median_bond_angstrom": 1.88}}, "largest_force_left_ev_angstrom": 0.025, "structure_from_learned_potential": {"lattice_angstrom": [[11.663, 0.0, 0.0], [0.0, 11.663, 0.0], [0.0, 0.0, 11.663]], "sites_fractional": [["Ga", 0.0188, 0.6849, 0.4601], ["O", 0.2722, 0.6679, 0.2469], ["O", 0.8764, 0.5566, 0.9785], ["O", 0.6602, 0.2392, 0.9634], ["O", 0.6922, 0.8697, 0.3969], ["O", 0.2535, 0.0637, 0.8039], ["O", 0.7708, 0.3268, 0.4055], ["Ga", 0.0893, 0.9311, 0.3397], ["O", 0.0607, 0.8993, 0.1937], ["O", 0.5125, 0.5188, 0.6356], ["O", 0.9107, 0.5296, 0.458], ["O", 0.4625, 0.373, 0.028], ["O", 0.0685, 0.4024, 0.5593], ["O", 0.1308, 0.8046, 0.4177], ["Ga", 0.364, 0.1883, 0.8099], ["O", 0.9234, 0.7577, 0.8324], ["Ga", 0.0931, 0.7799, 0.8513], ["Ga", 0.2775, 0.7099, 0.4042], ["Ga", 0.447, 0.4938, 0.3], ["Ga", 0.8467, 0.557, 0.6099], ["O", 0.5016, 0.1269, 0.8194], ["Ga", 0.815, 0.2297, 0.9843], ["Ga", 0.1942, 0.4708, 0.4828], ["Al", 0.4675, 0.5343, 0.0109], ["Ga", 0.5305, 0.9396, 0.0774], ["Ga", 0.5813, 0.1141, 0.501], ["Ga", 0.8383, 0.858, 0.322], ["O", 0.5531, 0.9777, 0.5785], ["O", 0.3327, 0.4101, 0.2215], ["Al", 0.0398, 0.2688, 0.8604], ["Ga", 0.0903, 0.231, 0.5702], ["Ga", 0.438, 0.8688, 0.5566], ["O", 0.9599, 0.5361, 0.7372], ["O", 0.9207, 0.0065, 0.7658], ["Ga", 0.4302, 0.3063, 0.5404], ["Ga", 0.555, 0.165, 0.2287], ["Al", 0.1565, 0.8879, 0.0859], ["O", 0.4104, 0.8235, 0.4054], ["O", 0.0853, 0.8612, 0.7116], ["O", 0.095, 0.6397, 0.9298], ["Ga", 0.6686, 0.8677, 0.552], ["O", 0.8375, 0.3891, 0.6087], ["Al", 0.6044, 0.3456, 0.0554], ["O", 0.8922, 0.7146, 0.351], ["Ga", 0.8631, 0.1136, 0.4152], ["O", 0.4549, 0.9352, 0.9477], ["Al", 0.7844, 0.4937, 0.0823], ["O", 0.9614, 0.3284, 0.3209], ["O", 0.3962, 0.1583, 0.495], ["O", 0.6483, 0.4865, 0.0208], ["Ga", 0.337, 0.3056, 0.0971], ["Ga", 0.3777, 0.4646, 0.7107], ["O", 0.176, 0.2461, 0.4263], ["Al", 0.2567, 0.122, 0.4591], ["Al", 0.8742, 0.6153, 0.8368], ["O", 0.6948, 0.5283, 0.5062], ["O", 0.2233, 0.0318, 0.34], ["O", 0.2329, 0.0208, 0.0818], ["O", 0.4038, 0.1723, 0.1762], ["Ga", 0.7778, 0.0357, 0.1555], ["O", 0.7922, 0.8867, 0.1787], ["O", 0.1684, 0.6247, 0.5006], ["Ga", 0.7952, 0.0466, 0.6759], ["Ga", 0.7806, 0.5925, 0.3617], ["O", 0.2915, 0.2342, 0.9517], ["O", 0.1656, 0.0822, 0.5745], ["O", 0.498, 0.8344, 0.1888], ["O", 0.0999, 0.2737, 0.7247], ["Ga", 0.5458, 0.61, 0.5033], ["Al", 0.6511, 0.3798, 0.4754], ["O", 0.2747, 0.7994, 0.0651], ["O", 0.233, 0.5146, 0.7559], ["O", 0.6375, 0.2949, 0.1938], ["O", 0.8894, 0.282, 0.8544], ["O", 0.9382, 0.9695, 0.3921], ["Ga", 0.2004, 0.9691, 0.6821], ["O", 0.4826, 0.576, 0.17], ["O", 0.0566, 0.1426, 0.9376], ["Al", 0.9156, 0.3669, 0.4692], ["O", 0.1581, 0.4674, 0.3339], ["Ga", 0.5589, 0.8003, 0.3313], ["O", 0.5788, 0.0825, 0.3518], ["O", 0.3019, 0.5356, 0.0258], ["Ga", 0.245, 0.5957, 0.8941], ["O", 0.3084, 0.8772, 0.6278], ["O", 0.0744, 0.9048, 0.9545], ["O", 0.7874, 0.5006, 0.2322], ["Ga", 0.3711, 0.8069, 0.9319], ["O", 0.0801, 0.4825, 0.1388], ["Ga", 0.1132, 0.324, 0.2885], ["O", 0.0813, 0.4063, 0.8956], ["O", 0.518, 0.3947, 0.4021], ["Ga", 0.2211, 0.5262, 0.1893], ["O", 0.5893, 0.2652, 0.5592], ["O", 0.4013, 0.3062, 0.7136], ["Ga", 0.961, 0.0137, 0.9174], ["O", 0.7748, 0.888, 0.6621], ["O", 0.6208, 0.0568, 0.1203], ["O", 0.7521, 0.0772, 0.5246], ["O", 0.9177, 0.7136, 0.5852], ["O", 0.4627, 0.6938, 0.9945], ["O", 0.944, 0.2103, 0.514], ["O", 0.8223, 0.146, 0.262], ["O", 0.653, 0.3664, 0.7798], ["Ga", 0.393, 0.7116, 0.1449], ["Ga", 0.2608, 0.1096, 0.2083], ["O", 0.3185, 0.4168, 0.5562], ["Ga", 0.6053, 0.5181, 0.768], ["Ga", 0.2079, 0.1008, 0.9517], ["O", 0.6237, 0.6574, 0.356], ["Al", 0.6076, 0.2235, 0.8203], ["O", 0.8402, 0.3443, 0.0892], ["O", 0.4046, 0.5965, 0.4206], ["O", 0.4677, 0.5215, 0.8486], ["Ga", 0.0315, 0.512, 1.0], ["O", 0.7469, 0.5919, 0.752], ["O", 0.8482, 0.0769, 0.0138], ["Ga", 0.7942, 0.3121, 0.7305], ["Ga", 0.8096, 0.3191, 0.2499], ["Ga", 0.0898, 0.4444, 0.7244], ["O", 0.1847, 0.2432, 0.1712], ["O", 0.7289, 0.1658, 0.747], ["Ga", 0.9248, 0.8343, 0.6925], ["O", 0.5575, 0.7546, 0.5779], ["O", 0.2613, 0.7477, 0.8372]]}, "structure_after_r2scan": {"lattice_angstrom": [[11.388, -0.049, -0.122], [-0.049, 11.792, -0.124], [-0.122, -0.124, 11.792]], "sites_fractional": [["Ga", 0.0135, 0.6859, 0.4613], ["O", 0.2684, 0.6674, 0.245], ["O", 0.877, 0.5564, 0.9761], ["O", 0.661, 0.2386, 0.9613], ["O", 0.6893, 0.8667, 0.3944], ["O", 0.2502, 0.0637, 0.8039], ["O", 0.7685, 0.3329, 0.4022], ["Ga", 0.0888, 0.9267, 0.3349], ["O", 0.0622, 0.8958, 0.1889], ["O", 0.5074, 0.5245, 0.6425], ["O", 0.9077, 0.5311, 0.4584], ["O", 0.461, 0.3713, 0.0303], ["O", 0.0664, 0.4028, 0.5578], ["O", 0.1273, 0.8029, 0.4138], ["Ga", 0.359, 0.1919, 0.8096], ["O", 0.9233, 0.7577, 0.8309], ["Ga", 0.097, 0.7809, 0.8498], ["Ga", 0.273, 0.7094, 0.4013], ["Ga", 0.449, 0.4941, 0.3023], ["Ga", 0.8394, 0.5572, 0.6098], ["O", 0.4976, 0.1276, 0.8159], ["Ga", 0.8201, 0.2303, 0.9828], ["Ga", 0.1924, 0.4762, 0.4843], ["Al", 0.4713, 0.5303, 0.0149], ["Ga", 0.543, 0.9292, 0.0869], ["Ga", 0.5777, 0.1163, 0.5009], ["Ga", 0.8338, 0.8566, 0.3176], ["O", 0.5508, 0.979, 0.5722], ["O", 0.3316, 0.4107, 0.2188], ["Al", 0.0463, 0.2701, 0.8603], ["Ga", 0.0915, 0.2332, 0.5693], ["Ga", 0.4348, 0.8682, 0.5549], ["O", 0.9571, 0.5366, 0.7353], ["O", 0.9252, 0.0126, 0.7667], ["Ga", 0.4284, 0.3071, 0.5401], ["Ga", 0.5597, 0.1659, 0.2293], ["Al", 0.16, 0.8879, 0.0835], ["O", 0.4054, 0.82, 0.4043], ["O", 0.0842, 0.8601, 0.7117], ["O", 0.0968, 0.6419, 0.9255], ["Ga", 0.6692, 0.8716, 0.5477], ["O", 0.8309, 0.3883, 0.6061], ["Al", 0.6066, 0.3432, 0.0549], ["O", 0.8896, 0.7158, 0.3488], ["Ga", 0.8611, 0.112, 0.4138], ["O", 0.4737, 0.9266, 0.9523], ["Al", 0.7897, 0.4938, 0.082], ["O", 0.9628, 0.3321, 0.3227], ["O", 0.3983, 0.1578, 0.4947], ["O", 0.6475, 0.4845, 0.0228], ["Ga", 0.3363, 0.303, 0.0993], ["Ga", 0.3743, 0.4622, 0.7118], ["O", 0.1773, 0.2424, 0.4278], ["Al", 0.2553, 0.1179, 0.4597], ["Al", 0.8749, 0.6157, 0.8375], ["O", 0.691, 0.5299, 0.5156], ["O", 0.2226, 0.0306, 0.3382], ["O", 0.2372, 0.0203, 0.0824], ["O", 0.4043, 0.1762, 0.1805], ["Ga", 0.7843, 0.0381, 0.1544], ["O", 0.787, 0.8889, 0.1755], ["O", 0.1651, 0.6275, 0.5003], ["Ga", 0.7987, 0.0494, 0.675], ["Ga", 0.7803, 0.5914, 0.3595], ["O", 0.2893, 0.2329, 0.9528], ["O", 0.1641, 0.0835, 0.5745], ["O", 0.4998, 0.8277, 0.1929], ["O", 0.0996, 0.2761, 0.7231], ["Ga", 0.5421, 0.6091, 0.5105], ["Al", 0.6531, 0.3813, 0.4814], ["O", 0.2794, 0.7999, 0.0632], ["O", 0.2306, 0.5185, 0.7533], ["O", 0.6402, 0.2952, 0.1921], ["O", 0.8916, 0.2829, 0.8543], ["O", 0.937, 0.9692, 0.3863], ["Ga", 0.1963, 0.9712, 0.681], ["O", 0.4841, 0.5743, 0.174], ["O", 0.0591, 0.1462, 0.9375], ["Al", 0.9157, 0.3688, 0.469], ["O", 0.161, 0.4647, 0.3353], ["Ga", 0.5544, 0.7898, 0.3344], ["O", 0.5864, 0.0895, 0.3524], ["O", 0.3017, 0.5405, 0.0269], ["Ga", 0.2508, 0.5972, 0.8925], ["O", 0.3028, 0.8799, 0.6226], ["O", 0.0786, 0.9083, 0.9515], ["O", 0.7893, 0.5015, 0.2304], ["Ga", 0.3822, 0.8031, 0.9348], ["O", 0.0739, 0.4861, 0.1369], ["Ga", 0.1171, 0.3198, 0.2938], ["O", 0.0854, 0.4091, 0.8931], ["O", 0.5161, 0.3958, 0.4063], ["Ga", 0.2176, 0.5244, 0.192], ["O", 0.5904, 0.2678, 0.5608], ["O", 0.3955, 0.3055, 0.713], ["Ga", 0.9629, 0.0169, 0.9167], ["O", 0.7746, 0.8923, 0.6615], ["O", 0.6228, 0.0574, 0.1232], ["O", 0.7538, 0.0747, 0.5246], ["O", 0.9113, 0.7125, 0.5848], ["O", 0.4702, 0.6888, 0.9985], ["O", 0.9423, 0.213, 0.5105], ["O", 0.827, 0.148, 0.2622], ["O", 0.6521, 0.3663, 0.7816], ["Ga", 0.3909, 0.7051, 0.1428], ["Ga", 0.2609, 0.1092, 0.2102], ["O", 0.3157, 0.4158, 0.5575], ["Ga", 0.6032, 0.5165, 0.7737], ["Ga", 0.2111, 0.0959, 0.9528], ["O", 0.6217, 0.6504, 0.3604], ["Al", 0.6073, 0.2232, 0.8186], ["O", 0.8416, 0.3453, 0.0887], ["O", 0.3997, 0.5944, 0.4223], ["O", 0.4641, 0.5165, 0.8533], ["Ga", 0.0368, 0.5157, 0.9962], ["O", 0.7431, 0.5936, 0.7551], ["O", 0.8514, 0.0791, 0.0148], ["Ga", 0.7945, 0.3136, 0.7291], ["Ga", 0.8101, 0.3219, 0.2492], ["Ga", 0.0868, 0.4441, 0.7237], ["O", 0.181, 0.2394, 0.1744], ["O", 0.7278, 0.1679, 0.742], ["Ga", 0.9214, 0.8307, 0.6931], ["O", 0.5568, 0.7574, 0.575], ["O", 0.2679, 0.7473, 0.837]]}, "run_times": ["r²SCAN and HSE06 on the channel's crystal in our DFT code (8 atoms): 8 s on 16 vCPUs (Intel Xeon).", "melt, quench and vibrations of the glass with PET-MAD, 6 runs (125 atoms): 2,249 to 2,821 s each on 4 vCPUs (AMD EPYC).", "r²SCAN relaxation of the glass in our DFT code, 6 runs (125 atoms): 115 to 425 s each on 16 vCPUs (AMD EPYC, Intel Xeon).", "levels of the glass in our DFT code, once with HSE06 and twice with dielectric-dependent PBE0, 6 runs (125 atoms): 427 to 849 s each on 16 vCPUs (AMD EPYC, Intel Xeon).", "melt and quench of the insulator on the channel with PET-MAD, 10 runs (295 atoms): 1,095 to 3,168 s each on 16 vCPUs (AMD EPYC, Intel Xeon).", "r²SCAN relaxation of the stack in our DFT code, 10 runs (391 atoms): 249 to 512 s each on 16 vCPUs (Intel Xeon)."]}